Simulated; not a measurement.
{"formula": "InSb", "space_group": "P4_2/mnm", "property": "effective masses", "method": {"name": "r²SCAN+rVV10 without spin–orbit coupling or phonons, as the bare bands' conductivity masses, averaged over each edge's carriers at 300 K", "program": "The DFT code and BoltzTraP2 26.3.1"}, "notes": ["A carrier's mass is the harmonic mean over directions.", "The distance to the next band is the least at one k-point, among the states within 0.1 eV of the edge.", "A density-of-states mass gives the effective density of states at 300 K, and can lie under the conductivity mass where a band isn't parabolic.", "Spin–orbit coupling on its heavy atoms can change the masses markedly.", "Spin–orbit coupling splits a degenerate valence top, and can make the holes' density-of-states mass lighter.", "The remaining notes are on the crystal's structure and ground state.", "With spin–orbit coupling a gap in r²SCAN+rVV10 is usually too narrow, so it needn't be nearer the real one than the gap without."], "caution": "Some of these results are doubtful; see the notes after them.", "values": {"electron_mass_mₑ": 0.022, "electron_masses_by_direction_mₑ": {"in the ab plane": 0.022, "along c": 0.023}, "electron_density_of_states_mass_mₑ": 0.018, "effective_density_of_conduction_states_at_300_K_per_cm3": 6.2e+16, "conduction_bottom_at": "Γ", "distance_to_the_next_conduction_band_eV": 0.74, "hole_mass_mₑ": 0.47, "hole_masses_by_direction_mₑ": {"in the ab plane": 0.4, "along c": 0.7}, "hole_density_of_states_mass_mₑ": 1.0, "effective_density_of_valence_states_at_300_K_per_cm3": 2.5e+19, "valence_top_at": "Γ", "distance_to_the_next_valence_band_eV": 0.0}, "measured": ["Measured on InSb (phase not stated): electron mass 0.014 m_e (cyclotron mass).", "Measured on InSb (zincblende, F-43m): electron mass 0.0135 m_e (Gamma valley).", "Measured on InSb (zinc blende, F-43m): electron mass 0.013 m_e (microwave cyclotron resonance).", "Measured on InSb (F-43m): electron mass 0.014 m_e (298 K).", "Measured on InSb (phase not stated): electron mass 0.0145 m_e (77 K, n-type, infrared cyclotron resonance).", "Measured on InSb (F-43m): hole mass 0.42 m_e.", "Measured on InSb (F-43m): hole mass 0.4 m_e (density-of-states).", "Measured on InSb (phase not stated): hole mass 0.4 m_e (4 K).", "Measured on InSb (zincblende, F-43m): hole mass 0.4 m_e (300 K).", "Measured on InSb (F-43m): hole mass 0.4 m_e."], "structure": {"cell": {"a": 7.958, "c": 4.626}, "sites": [["In", "4f", 0.1761, 0.1761, 0], ["Sb", "4g", 0.1822, 0.8178, 0]], "relaxed_in": "r²SCAN+rVV10", "starting_structure": "a calculated one from the Alexandria database"}, "ground_state": {"method": "r²SCAN+rVV10", "program": "dft", "energy_above_hull_meV_per_atom": 79, "magnetic_order": "none"}, "notes_on_the_results": {"notes": ["Two bands meet at the valence top, to within 5 meV.", "Spin–orbit coupling may invert these bands, which would make these masses false.", "The remaining notes are on the crystal's structure and ground state.", "The crystal lies 79 meV per atom above another structure of this formula, a measured one (COD 9008853) in space group F-43m.", "In r²SCAN+rVV10, a gap as narrow as this crystal's is often half the real one, or less."], "on_the_method": {"known_error": "Spin–orbit coupling takes much of this crystal's gap, so these masses can be far off, which our tests don't cover."}}, "run_times": {"this_property": ["r²SCAN+rVV10 single point with band energies, 2 runs (8 atoms, 72 k-points): 7 s (bands at 1 k-point) and 13 s (bands at 30 k-points) on 4 vCPUs (AMD EPYC).", "r²SCAN+rVV10 single point with band energies, 5 runs (8 atoms, 72 k-points): from 7 s (bands at 88 k-points) to 15 s (bands at 320 k-points) on 16 vCPUs (AMD EPYC), summing to 54 s.", "BoltzTraP2, band interpolation and Boltzmann transport (8 atoms, 5 bands, 362 irreducible k-points): 8 s on 4 vCPUs (AMD EPYC).", "Together these used 16 vCPU-minutes."]}}